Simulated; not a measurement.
{"formula": "DyNbO4", "space_group": "C2/c", "property": "relaxed structure and formation energy", "method": {"name": "r²SCAN", "program": "our DFT code", "known_error": "On compounds of trivalent lanthanides with 4f in the core in our tests, it missed measured volumes by 1.5% and five formation enthalpies by 0.1 eV per atom on average. Its competing phases and elements may have used any of our builds. Put on one zero, their energies agreed within 0.13 meV per atom in nine of ten, but about one magnetic run in fifty ended in another state."}, "notes": ["A learned potential took the relaxation's first steps, and DFT finished it. No distortion of lower symmetry was looked for, except any that an order of spins or orbitals brings, so the crystal may be unstable against one.", "The hull is built from a list of measured and predicted phases of these elements, in the same method. Most of those were relaxed by a learned potential and then loosely by DFT, which in a few left the potential's cell as it was.", "A label such as O1 counts that element's sites, in the structure's order.", "The formation energy is relative to hcp Dy (taken without spin, though weak 5d moments would lower that metal by about 20 meV per atom in r²SCAN with 4f frozen), bcc Nb and O₂ molecules.", "Dy is calculated as trivalent, with its 4f electrons held in the core, so their moment and levels are left out. Its PAW file is pslibrary's, regenerated with an added f projector that was set by agreement with VASP.", "Holding 4f in the core leaves false steps in formation energy from one lanthanide to the next. In our tests against measurement, and relative to La₂O₃, the sesquioxides in plain r²SCAN are bound too weakly by 0.4 eV for each Pr, 0.25 for Nd and 0.1 for Sm, and too strongly by up to 0.1 for Tb to Er and 0.2 for Tm. Gd's and Lu's, with 4f in the valence, are 0.15 and 0.2 too weak on that scale. The steps are smaller in alloys. The energy above the hull mostly cancels these steps. A frozen 4f shell overstates the lanthanides' contraction. In our r²SCAN tests against measured cells, insulators' volumes were typically 2% too large with Pr or Nd and 1 to 2% too small with Dy to Tm, against 0.5% too large with Y, La or Lu.", "The gap in r²SCAN is usually too narrow, but the 4f levels that are left out, above all Pr's and Tb's, can really lie inside a wide gap, and make the real one narrower still."], "values": {"formation_energy_eV_per_atom": -3.487, "energy_above_hull_meV_per_atom": 0, "band_gap_eV": 4.15, "gap_is_direct": false, "least_direct_gap_eV": 4.31, "density_g_per_cm3": 7.21, "volume_Å3_per_atom": 12.26, "magnetic_order_without_4f_moments": "none", "dimensions_of_bonding": 3, "is_polar": false, "nearest_neighbours_Å": {"Nb–O": 1.85, "Dy–O": 2.31}, "neighbours": {"Dy": "8 O at 2.31 to 2.40 Å", "Nb": "6 O (2 at 1.85, 2 at 1.92 and 2 at 2.47 Å) [2 more O at 3.01 Å]", "O1": "1 Nb at 1.85 Å and 2 Dy at 2.31 and 2.37 Å", "O2": "2 Nb at 1.92 and 2.47 Å and 2 Dy at 2.33 and 2.40 Å"}, "shortest_distances_of_other_pairs_Å": {"Nb–Nb": 3.48, "Dy–Nb": 3.55, "Dy–Dy": 3.75}, "lowest_mixture_of_other_formulas": [{"formula": "Dy3NbO7", "space_group": "C222_1", "share_of_atoms": 0.611, "formation_energy_eV_per_atom": -3.674, "structure_is_by_analogy": true}, {"formula": "Nb2O5", "space_group": "C2/c", "share_of_atoms": 0.389, "formation_energy_eV_per_atom": -2.889, "structure_is_from": "the Materials Project"}], "energy_above_that_mixture_meV_per_atom": -118}, "measured": ["The measured optical gap is 4.93 eV, from a fit with excitons, not a Tauc plot, at room temperature, by diffuse reflectance, on a powder, taken here to be of the form with space group C2/c (Garg et al., arXiv:2401.13477, 2024). The calculation holds the 4f electrons of Dy in the core, and so leaves out their levels, which may set a measured gap.", "The measured magnetic order is antiferromagnetic, from the magnetic susceptibility, at low temperature (quoted by Kelly et al., arXiv:2203.01658, 2022). The calculation holds the 4f electrons of Dy in the core, and so leaves out their moments.", "The measured Néel temperature is 1.6 K, from the magnetic susceptibility (quoted by Kelly et al., arXiv:2203.01658, 2022). The calculation holds the 4f electrons of Dy in the core, and so leaves out their moments.", "A real order can be non-collinear, or repeat over a longer distance than any of the few arrangements that are calculated.", "Measured: band gap 4.9 eV (monoclinic fergusonite, powder, 300 K, diffuse reflectance).", "Measured: band gap 4.93 eV (monoclinic fergusonite, powder, UV-vis diffuse reflectance)."], "structure": {"cell": {"a": 7.08, "b": 10.964, "c": 5.09, "beta": 131.88}, "sites": [["Dy", "4e", 0, 0.1283, 0.25], ["Nb", "4e", 0, 0.6084, 0.25], ["O", "8f", 0.1606, 0.2893, 0.6616], ["O", "8f", 0.2475, 0.4676, 0.2017]], "relaxed_in": "r²SCAN", "before_relaxation": {"source": "a calculated one from the Materials Project", "space_group": "C2/c", "cell": {"a": 7.096, "b": 10.997, "c": 5.112, "beta": 131.8}, "sites": [["Dy", "4e", 0, 0.1285, 0.25], ["Nb", "4e", 0, 0.6078, 0.25], ["O", "8f", 0.1625, 0.2884, 0.6623], ["O", "8f", 0.2484, 0.4682, 0.207]]}}, "notes_on_the_results": {"notes": ["Through its 8 O, Dy shares edges with 4 Dy and 4 Nb, and corners with 4 Nb. Through its 6 O, Nb shares edges with 4 Dy and 2 Nb, and corners with 4 Dy.", "Another structure of this formula, one from the Materials Project in space group I4_1/a, lies 3 meV per atom above the crystal, which counts as a tie, and has nearly the same volume.", "The relaxed crystal is itself among the listed phases, one from the Materials Project, and the Materials Project or the COD lists a sample in its space group.", "No moments survive from a start with parallel spins.", "The band gap is indirect, from Γ to a point near k = (0.1, 0, 0.39). The least direct gap lies at a point near k = (0, 0.86, 0). Here k is in the reciprocal axes of the conventional cell."]}, "run_times": {"relaxation_and_ground_state": ["The learned potential PET-OMat, first guess at the structure, which DFT may not use (12 atoms): 12 s on 4 vCPUs (AMD EPYC).", "Our DFT code, r²SCAN single point, 2 runs (12 atoms): 12 s (288 k-points) and 21 s (60 k-points, spin-polarised) on 4 vCPUs (Intel Xeon).", "Our DFT code, r²SCAN relaxation (12 atoms, 60 k-points, 7 steps): 15 s on 4 vCPUs (Intel Xeon Platinum 8259CL).", "Our DFT code, r²SCAN single point with band energies, 3 runs (12 atoms, 75 k-points): from 12 s (bands at 31 k-points) to 14 s (bands at 30 k-points) on 4 vCPUs (Intel Xeon), summing to 40 s.", "Together these used 6.7 vCPU-minutes."]}}